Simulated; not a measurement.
{"material": "amorphous SiO₂/largely crystalline HfO₂ with an oxide layer of 50% Hg and 50% Mo", "family": "dipole layers between amorphous silica and largely crystalline hafnia", "design": {"dopant": "Mo", "codopant": "Hg", "share": 50}, "added_cations_1e14_per_cm2": {"Hg": 3.63, "Mo": 3.63}, "method": "Learned potentials made this structure. NEP89 quenched the two films, and PET-MAD relaxed them, and then, with every mass set to 25 u, melted the middle of the stack at 5000 K, held it at 3200 K for 4.5 ps, cooled it to 1400 K in 9 ps and then to 100 K, and relaxed it. r²SCAN at 500 eV (PAW, Γ point, dipole correction) then relaxed it for up to 12 steps, towards 0.12 eV/Å. Atoms tagged 0 stayed where the potentials put them, and those tagged 2 moved as one body. The undoped stacks' and crystalline oxides' values were calculated beforehand in the DFT code, with the same PAW files. A threshold shift is the vacuum step of a blank, which is the same stack with a layer of HfO₂, less this stack's.", "check_against_measurements": "This method missed its check: for six elements, differences between mean shifts were 0.32 V off, where 0.25 was allowed and predicting no change gives 0.44. That supports a large change's direction, and not its size. The other quantities are unchecked. No measured shift was compared for Hg. No measured shift was compared for Mo.", "limits": "There is no silicon channel, gate metal or fixed charge, and the layer was put at the interface by hand. The potentials have no explicit long-range electrostatics. PET-MAD's energies favour large dipoles more than r²SCAN's do, so it probably exaggerates differences between layers. The slab's free faces can set its gap. The melt's height is fixed by an assumed volume for each oxide, which the added thickness mostly repeats.", "note": "This is one small glass. Its step scatters from glass to glass by 0.6 to 1.2 V, depending on the layer, so only the mean of many is a prediction. A state's shares are as the DFT code divides it among the atoms, and another division would give other shares.", "zero_of_the_shifts": "The blank only adds HfO₂ to HfO₂, which should shift nothing, yet its vacuum step lies 0.26 ± 0.05 V from that of the stack with no layer, for an unknown cause. So the zero of these shifts is unsure by about that much, and those from the blank were mostly more negative than the measured ones.", "threshold_shift_of_all_cells_V": {"mean": -0.669, "standard_error": 0.073, "cells": 98, "mean_from_the_stack_with_no_layer": -0.416}, "r2SCAN": {"vacuum_step_hafnia_less_silica_eV": -0.883, "slab_gap_eV": 1.845, "highest_filled_state_shares": {"Si": 0.04, "O": 0.84, "Hf": 0.0, "Hg": 0.11, "Mo": 0.01}, "lowest_empty_state_shares": {"Si": 0.02, "O": 0.38, "Hf": 0.0, "Hg": 0.01, "Mo": 0.58}, "threshold_shift_V": 0.262, "largest_force_left_eV_per_angstrom": 0.119, "dopants": {"Hg": {"effective_coordination_number": 2.41, "oxygen_bond_angstrom": 2.103, "share_of_its_oxygens_on_Si": 0.44, "share_of_its_oxygens_on_Hf": 0.22}, "Mo": {"effective_coordination_number": 3.99, "oxygen_bond_angstrom": 1.795, "share_of_its_oxygens_on_Si": 0.5, "share_of_its_oxygens_on_Hf": 0.22}}, "Si_O_Si_bridges": 40, "oxygens_on_one_Si": 16, "O_O_bonds": 0}, "structure_from_the_learned_potentials": {"cell_angstrom": [10.5, 10.5, 30.0], "elements": "Si O O Si Si O O O O Si O O O Si O Si O Si O O O O Si O Si Si Si Si O O Si O O O Si Si Si Si O O O O Si O O O Si O O O O O O O O Si O O O O O O O O O Si O Si O Si O Si O O O Hf O O Hf O Hf Hf Hf O O Hf Hf O Hf O O O Hf O Hf O O O O O Hf Hf O O Hf O Hf O O O O O O Hf Hf O O Hf O O O O O Hf O Hf O O O Hf O Hf O O O Hf Hf O O Hf O O O O O Hg O O O O O Mo O O O O O Mo Hg O O Mo Hg Hg O O Mo O", "tags": "011110101110101011011100011100110011010010000101001111111101111000100001212211212121211222211211112122212211112111122122121122222212211212112121111111111111111111111111", "positions_angstrom": [[6.169, 8.598, 8.484], [0.401, 9.921, 11.934], [9.66, 3.143, 9.795], [9.698, 0.513, 11.639], [6.026, 5.032, 15.916], [3.147, 6.063, 6.725], [1.491, 5.438, 11.175], [7.966, 6.501, 5.982], [5.574, 8.058, 9.883], [7.657, 0.411, 13.941], [5.954, 6.632, 15.805], [3.481, 0.656, 8.145], [3.861, 6.136, 10.354], [1.668, 5.991, 7.415], [6.291, 8.718, 12.278], [1.436, 3.488, 6.116], [8.252, 1.86, 14.561], [5.285, 9.615, 13.228], [7.749, 8.847, 8.676], [5.257, 4.246, 14.655], [4.937, 1.265, 10.168], [2.041, 8.015, 11.075], [9.06, 3.06, 6.462], [9.16, 4.525, 7.106], [2.323, 1.757, 8.333], [9.31, 3.246, 11.401], [4.653, 5.261, 11.416], [2.336, 6.579, 10.395], [2.502, 4.258, 5.103], [5.231, 5.897, 5.325], [8.765, 7.82, 9.422], [8.114, 7.773, 16.581], [0.892, 1.212, 8.854], [1.892, 6.64, 8.895], [6.428, 7.568, 11.182], [0.308, 3.558, 17.551], [6.396, 6.218, 6.469], [0.505, 8.368, 11.446], [6.425, 4.864, 7.406], [9.197, 1.808, 7.495], [5.547, 4.495, 17.336], [5.918, 7.503, 7.325], [6.14, 3.351, 6.829], [2.119, 2.193, 6.78], [5.834, 2.175, 7.899], [2.908, 2.777, 9.474], [3.899, 4.96, 5.752], [5.346, 8.854, 14.655], [10.445, 3.09, 5.521], [4.702, 3.563, 6.08], [9.724, 4.64, 12.133], [3.835, 9.783, 12.652], [10.123, 8.367, 10.09], [10.2, 2.006, 12.067], [5.97, 6.11, 11.774], [3.946, 2.458, 10.728], [3.229, 2.33, 12.153], [9.244, 0.619, 10.065], [7.493, 2.953, 5.947], [4.943, 3.782, 10.875], [7.942, 7.247, 10.702], [7.448, 0.626, 19.217], [1.281, 4.936, 13.748], [9.209, 6.753, 8.313], [0.376, 6.528, 6.495], [5.028, 0.92, 8.563], [8.526, 0.05, 12.634], [9.854, 1.72, 8.978], [5.696, 10.062, 8.063], [9.309, 6.097, 6.865], [1.32, 4.409, 7.476], [0.496, 5.581, 12.435], [7.378, 10.115, 23.079], [3.757, 1.057, 18.862], [2.124, 2.38, 24.845], [5.628, 3.751, 23.369], [5.875, 9.302, 17.353], [7.396, 3.42, 19.349], [3.88, 6.335, 24.472], [2.158, 6.225, 21.054], [2.128, 3.75, 23.372], [5.782, 9.881, 19.434], [9.127, 9.001, 23.372], [5.529, 0.922, 20.815], [5.631, 5.189, 24.896], [7.352, 2.005, 20.769], [0.366, 7.338, 20.781], [7.376, 7.589, 22.888], [0.38, 6.336, 24.472], [0.375, 7.588, 22.888], [9.128, 7.631, 24.845], [5.648, 8.712, 21.19], [2.107, 10.057, 19.531], [5.63, 10.44, 24.895], [2.11, 4.796, 19.579], [2.045, 3.49, 21.189], [9.084, 6.221, 21.072], [9.183, 3.476, 21.218], [2.125, 7.63, 24.847], [2.115, 8.766, 21.224], [2.127, 9.0, 23.373], [7.38, 6.336, 24.471], [3.873, 7.588, 22.889], [9.198, 8.743, 21.201], [0.378, 1.087, 24.47], [0.378, 10.114, 23.082], [0.356, 2.011, 20.83], [5.461, 6.208, 20.702], [0.368, 0.667, 19.314], [0.328, 5.839, 19.304], [0.374, 2.338, 22.886], [3.435, 6.283, 18.873], [0.98, 7.984, 16.063], [9.042, 4.787, 19.614], [7.333, 7.291, 20.76], [9.128, 10.439, 24.895], [3.871, 2.338, 22.886], [5.756, 4.65, 19.368], [0.38, 4.865, 23.082], [2.129, 10.438, 24.896], [5.642, 3.453, 21.206], [5.625, 2.381, 24.841], [1.996, 10.257, 17.335], [3.815, 7.448, 20.723], [2.131, 5.188, 24.897], [3.878, 1.087, 24.47], [9.125, 2.381, 24.841], [3.878, 4.864, 23.082], [5.626, 7.63, 24.844], [9.128, 3.752, 23.37], [1.743, 4.233, 17.441], [7.379, 1.087, 24.468], [3.877, 10.114, 23.082], [7.449, 8.66, 19.338], [0.076, 7.173, 12.516], [5.627, 9.002, 23.371], [3.899, 2.185, 20.739], [7.374, 2.34, 22.885], [3.876, 3.693, 19.362], [9.174, 9.974, 19.514], [9.129, 5.19, 24.895], [9.113, 0.919, 21.053], [7.379, 4.867, 23.08], [10.371, 2.383, 16.475], [0.74, 0.098, 14.797], [6.539, 3.571, 13.135], [0.488, 8.656, 19.246], [2.968, 2.907, 15.18], [0.286, 3.264, 19.179], [9.638, 10.028, 17.249], [7.74, 9.8, 15.099], [6.658, 8.439, 16.023], [2.219, 0.971, 20.992], [3.762, 5.163, 12.776], [9.371, 4.353, 17.413], [3.229, 5.69, 15.514], [7.738, 2.992, 11.64], [8.53, 2.919, 16.092], [2.273, 7.099, 17.39], [7.574, 4.417, 15.566], [3.878, 8.942, 19.317], [0.619, 9.743, 16.337], [3.413, 2.118, 17.121], [2.32, 0.677, 13.253], [7.418, 5.92, 19.188], [6.111, 0.566, 13.468], [3.032, 4.505, 14.343], [7.513, 2.106, 17.094]]}, "structure_after_r2SCAN": {"cell_angstrom": [10.5, 10.5, 30.0], "elements": "Si O O Si Si O O O O Si O O O Si O Si O Si O O O O Si O Si Si Si Si O O Si O O O Si Si Si Si O O O O Si O O O Si O O O O O O O O Si O O O O O O O O O Si O Si O Si O Si O O O Hf O O Hf O Hf Hf Hf O O Hf Hf O Hf O O O Hf O Hf O O O O O Hf Hf O O Hf O Hf O O O O O O Hf Hf O O Hf O O O O O Hf O Hf O O O Hf O Hf O O O Hf Hf O O Hf O O O O O Hg O O O O O Mo O O O O O Mo Hg O O Mo Hg Hg O O Mo O", "tags": "011110101110101011011100011100110011010010000101001111111101111000100001212211212121211222211211112122212211112111122122121122222212211212112121111111111111111111111111", "positions_angstrom": [[6.169, 8.598, 8.484], [0.469, 9.908, 11.885], [9.694, 3.144, 9.786], [9.751, 0.482, 11.605], [6.168, 4.983, 15.834], [3.147, 6.063, 6.725], [1.55, 5.414, 11.171], [7.966, 6.501, 5.982], [5.594, 8.049, 9.885], [7.74, 0.351, 13.899], [6.108, 6.577, 15.68], [3.481, 0.656, 8.145], [3.899, 6.097, 10.305], [1.668, 5.991, 7.415], [6.318, 8.68, 12.288], [1.436, 3.488, 6.116], [8.363, 1.792, 14.499], [5.331, 9.595, 13.24], [7.749, 8.847, 8.676], [5.348, 4.201, 14.602], [4.947, 1.247, 10.165], [2.092, 7.994, 11.057], [9.06, 3.06, 6.462], [9.16, 4.525, 7.106], [2.323, 1.757, 8.333], [9.365, 3.227, 11.397], [4.7, 5.237, 11.377], [2.38, 6.555, 10.38], [2.502, 4.258, 5.103], [5.231, 5.897, 5.325], [8.781, 7.829, 9.416], [8.23, 7.737, 16.558], [0.892, 1.212, 8.854], [1.892, 6.64, 8.895], [6.459, 7.554, 11.175], [0.435, 3.543, 17.462], [6.396, 6.218, 6.469], [0.553, 8.35, 11.416], [6.425, 4.864, 7.406], [9.197, 1.808, 7.495], [5.696, 4.46, 17.259], [5.918, 7.503, 7.325], [6.14, 3.351, 6.829], [2.119, 2.193, 6.78], [5.834, 2.175, 7.899], [2.925, 2.773, 9.468], [3.899, 4.96, 5.752], [5.408, 8.848, 14.668], [10.445, 3.09, 5.521], [4.702, 3.563, 6.08], [9.796, 4.604, 12.146], [3.88, 9.781, 12.666], [10.156, 8.359, 10.067], [10.246, 1.974, 12.039], [6.018, 6.08, 11.729], [3.967, 2.445, 10.718], [3.261, 2.323, 12.144], [9.255, 0.604, 10.046], [7.493, 2.953, 5.947], [4.979, 3.756, 10.839], [7.976, 7.258, 10.701], [7.584, 0.59, 19.146], [1.362, 4.954, 13.747], [9.209, 6.753, 8.313], [0.376, 6.528, 6.495], [5.028, 0.92, 8.563], [8.585, -0.02, 12.582], [9.854, 1.72, 8.978], [5.696, 10.062, 8.063], [9.309, 6.097, 6.865], [1.32, 4.409, 7.476], [0.558, 5.566, 12.432], [7.519, 10.074, 23.0], [3.898, 1.027, 18.78], [2.266, 2.339, 24.766], [5.77, 3.71, 23.29], [5.994, 9.245, 17.312], [7.536, 3.382, 19.271], [4.021, 6.294, 24.393], [2.307, 6.184, 20.974], [2.269, 3.709, 23.293], [5.919, 9.844, 19.368], [9.268, 8.96, 23.293], [5.662, 0.891, 20.74], [5.772, 5.149, 24.817], [7.49, 1.97, 20.692], [0.504, 7.301, 20.703], [7.518, 7.548, 22.809], [0.521, 6.296, 24.393], [0.516, 7.548, 22.809], [9.269, 7.59, 24.766], [5.784, 8.673, 21.114], [2.247, 10.027, 19.459], [5.771, 10.399, 24.816], [2.252, 4.764, 19.499], [2.177, 3.456, 21.102], [9.219, 6.186, 20.991], [9.332, 3.443, 21.135], [2.266, 7.589, 24.768], [2.249, 8.729, 21.141], [2.268, 8.96, 23.294], [7.521, 6.295, 24.392], [4.014, 7.548, 22.81], [9.351, 8.706, 21.122], [0.519, 1.046, 24.391], [0.519, 10.073, 23.003], [0.497, 1.982, 20.753], [5.586, 6.173, 20.616], [0.51, 0.631, 19.255], [0.467, 5.803, 19.238], [0.515, 2.297, 22.807], [3.571, 6.254, 18.785], [1.087, 7.932, 16.013], [9.181, 4.752, 19.536], [7.465, 7.25, 20.686], [9.269, 10.398, 24.816], [4.013, 2.297, 22.807], [5.896, 4.615, 19.296], [0.521, 4.824, 23.004], [2.27, 10.398, 24.817], [5.782, 3.422, 21.122], [5.766, 2.34, 24.762], [2.096, 10.251, 17.258], [3.949, 7.418, 20.649], [2.272, 5.147, 24.818], [4.02, 1.046, 24.391], [9.266, 2.34, 24.762], [4.02, 4.824, 23.003], [5.767, 7.59, 24.765], [9.27, 3.711, 23.291], [1.868, 4.23, 17.35], [7.52, 1.047, 24.389], [4.019, 10.073, 23.003], [7.592, 8.623, 19.278], [0.126, 7.156, 12.487], [5.769, 8.961, 23.292], [4.037, 2.151, 20.663], [7.515, 2.3, 22.806], [4.013, 3.657, 19.28], [9.307, 9.945, 19.449], [9.27, 5.149, 24.816], [9.25, 0.89, 20.976], [7.52, 4.826, 23.001], [10.499, 2.376, 16.378], [0.807, 0.039, 14.74], [6.584, 3.528, 13.087], [0.636, 8.612, 19.163], [3.075, 2.902, 15.13], [0.422, 3.221, 19.08], [9.754, 9.986, 17.199], [7.854, 9.722, 15.033], [6.776, 8.389, 15.982], [2.37, 0.935, 20.917], [3.822, 5.156, 12.742], [9.494, 4.322, 17.331], [3.362, 5.698, 15.467], [7.796, 2.965, 11.619], [8.659, 2.871, 16.008], [2.412, 7.095, 17.334], [7.711, 4.37, 15.478], [4.014, 8.91, 19.243], [0.728, 9.687, 16.286], [3.539, 2.114, 17.057], [2.383, 0.685, 13.272], [7.552, 5.882, 19.118], [6.188, 0.531, 13.458], [3.118, 4.507, 14.316], [7.648, 2.085, 17.041]]}, "run_times": ["melt and quench of 2 cells with the learned potential PET-MAD, 64 runs (168 atoms): 3,523 to 6,731 s each on 4 vCPUs (AMD EPYC, Intel Xeon).", "r²SCAN relaxation, 121 runs (168 atoms): 166 to 1,417 s each on 16 vCPUs (AMD EPYC, Intel Xeon).", "HSE06 single point, 3 runs (168 atoms): 482 to 1,076 s each on 16 vCPUs (AMD EPYC, Intel Xeon)."]}